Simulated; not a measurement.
{"formula": "PrBO3", "space_group": "Pnma", "property": "point defect", "of": {"defect": "Tm on Pr's site"}, "method": {"name": "r²SCAN supercell at one k-point, searched from several starting structures in PBEsol, relaxed in VASP, given its energies by single points in our DFT code, corrected for its size, and set against HSE06's band edges, with the 4f electrons of Tm held in the core, as many as Tm³⁺ has", "program": "VASP 6.6.1 for the supercells' structures, with our DFT code for their energies, our DFT code for the band edges and the permittivity, and pydefect 0.10.1 for the correction", "known_error": "This sort of defect wasn't checked systematically, but donors' levels deeper than 0.1 eV were 0.4 eV from measured ones on average, and anion vacancies' 0.6 eV; any level at which the 4f shell of Tm gains or loses an electron is missing, and so is any charge that needs one, and localised holes were up to 0.8 eV too deep; formation energies were 0.5 eV off for Schottky and Frenkel pairs, nearly all in halides, and a like calculation of neutral oxygen vacancies was 0.8 eV off. All those tests but the oxygen vacancies' had VASP's energies for the supercells, and not our DFT code's. The cells weren't relaxed again in our DFT code, which would usually change the energies only slightly. A capture's relaxation and emission peak are more sensitive to that."}, "notes": ["Charges from +2 to −2 were calculated, in a supercell of 80 atoms whose images lie 10.1 Å apart. There, at one mean-value k-point, away from Γ, VASP relaxed 15 defect structures with PBEsol, and then, with r²SCAN, the best at each charge that the defect held. A relaxation stops, often at its first step in the second functional, once it is predicted to gain under 4 meV more in the first or 8 meV in the second, and that gain is counted. One that runs out of steps may have up to 50 meV left. The size correction (after Kumagai and Oba) uses a static permittivity of 11.2 to 14.6 by axis.", "Aligned by the mean electrostatic potential, HSE06's valence-band top lies 0.80 eV below r²SCAN's, and its conduction-band bottom 0.31 eV above r²SCAN's, whose gap is 5.24 eV with the supercell's settings. The 4f electrons of Pr are held in the core, so any band edge, level or trapping that they would bring is left out. Unless it is said below, a deep level stays put while those edges move, so its depth changes by that edge's shift.", "The competing phases have Pr only as trivalent, so a real phase with another valence could raise the defect's least cost.", "An electron that might trap itself beside it wasn't sought. Only the nearest neighbours are listed, so longer bonds may be left out. HSE06 often makes so wide a gap too narrow, by a few tenths of an eV or, in the widest, by over 2 eV, so levels may lie further from one edge or both than is given, and one just inside the true gap may be missed. The edges' error also passes into the formation energies of charged states, and of those with a shallow or localised carrier.", "The remaining notes are on the crystal's structure and ground state.", "Pr is calculated as trivalent, with its 4f electrons held in the core, so their moment and levels are left out. Its PAW file is pslibrary's, regenerated with an added f projector that was set by agreement with VASP.", "Pr's filled 4f level can really lie above the anions' bands, and narrow the gap greatly.", "The gap in r²SCAN is usually too narrow, unless a real 4f level lies inside it."], "caution": "Some of these results are doubtful; see the notes after them.", "values": {"host_band_gap_eV": 6.34, "stable_charges": [1, 0], "transition_levels": [{"charges": "+1/0", "above_valence_band_eV": 0.83, "below_conduction_band_eV": 5.51, "kind": "hole localised at the defect"}], "formation_energy_with_fermi_level_at_valence_band_top_eV": {"+1": -0.13, "0": 0.7}, "formation_energy_with_fermi_level_in_mid_gap_eV": 0.7, "growth_for_these_energies": {"favours_the_defect": "most", "chemical_potentials_from_elements_at_0_K_eV": {"Tm": -3.15, "Pr": -2.37}, "in_equilibrium_with": ["solid TmBO₃ (structure by analogy)"]}, "unpaired_electrons_outside_4f_shells": {"+1": 1, "0": 0}, "capture_of_a_carrier": {"charge_before": 1, "captures": "electron", "zero_phonon_line_eV": 5.51, "relaxation_energy_eV": 1.19, "mean_phonon_energy_meV": 74, "huang_rhys_factor": null, "classical_barrier_to_nonradiative_capture_eV": 3.9, "emission_peak_if_radiative_eV": 4.32, "emission_width_at_300_K_eV": 0.74}}, "structure": {"cell": {"a": 5.799, "b": 5.074, "c": 8.178}, "sites": [["Pr", "4c", 0.2428, 0.25, 0.0846], ["B", "4c", 0.0837, 0.25, 0.7384], ["O", "4c", 0.0992, 0.25, 0.5717], ["O", "8d", 0.0878, 0.0167, 0.8234]], "relaxed_in": "r²SCAN", "starting_structure": "a calculated one from the Materials Project"}, "ground_state": {"method": "r²SCAN", "program": "our DFT code", "energy_above_hull_meV_per_atom": 0, "magnetic_order_without_4f_moments": "none"}, "notes_on_the_results": {"notes": ["The formation energies and levels are from single points in our DFT code with r²SCAN, at the same k-point, on the structures that VASP relaxed: the perfect cell's and the defect's at charges of +2, +1 and 0, and also as the trapped hole distorts it. The elements' energies are our DFT code's too, as the chemical potentials are. The structures, the spins, the orbitals that decide which states count and the relaxation that follows a capture are VASP's. So are r²SCAN's own gap and band edges above, and the energy by which the perfect crystal traps a carrier, which therefore compares only roughly with the energies here. Our DFT code holds the 4f electrons of Pr and Tm in the core too, with an f projector that was set by agreement with VASP.", "At the level (+1/0) the hole is localised on a single O (one with 1 B, 2 Pr and 1 Tm neighbours). Its energy is taken from the orbital that it empties, in the distorted cell with that orbital filled, since r²SCAN would spread it out, and moves with the valence-band top from r²SCAN to HSE06.", "At a charge of 0, it has 9 O at 2.27 to 2.81 Å, where Pr had 9 O at 2.43 to 2.70 Å. At a charge of +1 the defect has the localised hole. 61% of its orbital is on one O, with 18% on another O nearby. The first O's bond to B, of 1.36 Å, lengthens by 0.02 Å, its 2 bonds to Pr, of 2.40 to 2.60 Å, lengthen by between 0.07 and 0.10 Å, and its bond to Tm, of 2.81 Å, lengthens by 0.29 Å.", "At a charge of +1 the defect can capture an electron from the conduction-band bottom, which frees 5.51 eV. The atoms then move, by 4.2 amu^½ Å in mass-weighted distance, and give 1.19 eV to phonons, so the emission peaks at 4.32 eV. Of that relaxation, 0.39 eV is the correction for the cell's size, mostly for the ions' polarisation beyond it. The motion and its forces are only those within the cell. By the forces that set off that motion, the phonons' mean energy is 74 meV, and so the Huang–Rhys factor is 16. That makes the band 0.70 eV wide at half its height in the cold, and 0.74 eV at 300 K. The two states' parabolas cross 3.9 eV up, which is the classical barrier to capture without light. Any error in HSE06's gap passes into these energies. Stiff modes rule the phonons' mean energy, and far softer ones the atoms' motion, so that Huang–Rhys factor can't be trusted. This isn't the light of a transition within Tm's own d or f shells, which wasn't calculated. The electron is taken from its band's edge, though by this method it first traps itself in this crystal, by 0.69 eV, which would lower the zero-phonon line by as much. In our tests in GaN, this method's emission peaks were 0.15 to 0.9 eV too low.", "The 4f electrons of Tm are held in the core, so any band edge, level or trapping that they would bring is left out. A real Pr ion may take a hole itself, and turn tetravalent, so a state or level that has holes on other atoms may not be real.", "By this method a hole also traps itself in the perfect crystal, by 0.58 eV, so no more than the rest of its depth binds it to the defect.", "O₂ is taken as no richer than at 1000 K and 1 bar, and all else is at 0 K. With the Fermi level less than 0.13 eV above the valence-band top its energy is below zero, so it would form until it had pushed the Fermi level back.", "The remaining notes are on the crystal's structure and ground state.", "Only estimates put some other structures of this formula higher, so one may still be lower. They rest on stored DFT results in VASP's r²SCAN, shifted by a fit to the scale of our DFT code's r²SCAN. Only the shift depends on structures that a learned potential relaxed."]}, "run_times": {"this_property": ["Our DFT code, r²SCAN single point (20 atoms, 36 k-points): 9 s on 4 vCPUs (AMD EPYC).", "Our DFT code, HSE06 single point with band energies (20 atoms, 24 k-points, bands at 1 k-point): 40 s on 16 vCPUs (AMD EPYC).", "Our DFT code, r²SCAN single point with band energies (20 atoms, 90 k-points, bands at 4 k-points): 12 s on 4 vCPUs (AMD EPYC).", "Our DFT code, r²SCAN DFPT Γ-point phonons, permittivity and Born charges with their ground state (20 atoms, 36 k-points, 144-point k-mesh for the field's response in a reduced basis): 3.3 min on 16 vCPUs (AMD EPYC).", "pydefect, finite-size charge corrections, 23 runs: 2 to 5 s each on 4 vCPUs, summing to 70 s.", "Our DFT code, r²SCAN single point, 5 runs (80 atoms, 1 k-point): from 16 s to 26 s (spin-polarised, charged cell) on 16 vCPUs (Intel Xeon), summing to 96 s.", "Our DFT code, r²SCAN single point with band energies (20 atoms, 90 k-points, bands at 14 k-points): 9 s on 16 vCPUs (Intel Xeon).", "Its runs, timed or not, include those on the perfect crystal, and any on an element, but not those behind its hull of competing phases."]}}